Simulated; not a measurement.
{"material": "amorphous SiO₂/largely crystalline HfO₂ with an oxide layer of 75% Gd and 25% Zr", "family": "dipole layers between amorphous silica and largely crystalline hafnia", "design": {"dopant": "Zr", "codopant": "Gd", "share": 75}, "added_cations_1e14_per_cm2": {"Gd": 5.44, "Zr": 1.81}, "method": "Learned potentials made this structure. NEP89 quenched the two films, and PET-MAD relaxed them, and then, with every mass set to 25 u, melted the middle of the stack at 5000 K, held it at 3200 K for 4.5 ps, cooled it to 1400 K in 9 ps and then to 100 K, and relaxed it. r²SCAN in VASP at 420 eV (PAW, Γ point, dipole correction) then relaxed it for up to 12 steps, towards 0.12 eV/Å. Atoms tagged 0 stayed where the potentials put them, and those tagged 2 moved as one body. A threshold shift is the vacuum step of a blank, which is the same stack with a layer of HfO₂, less this stack's. The learned potential is poor for open 4f shells, so it melted Y in place of Gd, and only the DFT relaxation tells the two apart. There Gd is trivalent, with its 4f electrons held in the core, so their levels are left out of the gap. Our DFT code has no PAW file of Eu, Gd or Yb with 4f in the core, so VASP calculated these cells. The undoped ones are our DFT code's.", "check_against_measurements": "This method missed its check: for six elements, differences between mean shifts were 0.32 V off, where 0.25 was allowed and predicting no change gives 0.44. That supports a large change's direction, and not its size. The other quantities are unchecked. Measured with Gd alone, in other stacks: about −0.35 V from a cap of unknown dose, though +0.11 V without the gate's silicon overlayer (Caraveo-Frescas et al., Applied Physics Letters, 2012). No measured shift was compared for Zr.", "limits": "There is no silicon channel, gate metal or fixed charge, and the layer was put at the interface by hand. The potentials have no explicit long-range electrostatics. PET-MAD's energies favour large dipoles more than r²SCAN's do, so it probably exaggerates differences between layers. The slab's free faces can set its gap. The melt's height is fixed by an assumed volume for each oxide, which the added thickness mostly repeats.", "note": "This is one small glass. Its step scatters from glass to glass by 0.6 to 1.2 V, depending on the layer, so only the mean of many is a prediction. A state's shares are of its weight inside VASP's PAW spheres, and another division would give other shares.", "zero_of_the_shifts": "The blank only adds HfO₂ to HfO₂, which should shift nothing, yet its vacuum step lies 0.26 ± 0.05 V from that of the stack with no layer, for an unknown cause. So the zero of these shifts is unsure by about that much, and those from the blank were mostly more negative than the measured ones. This layer's mean shift is negative from the blank and positive from the stack with no layer, so the calculation doesn't show which way it moves a threshold.", "threshold_shift_of_all_cells_V": {"mean": -0.244, "standard_error": 0.07, "cells": 128, "mean_from_the_stack_with_no_layer": 0.021}, "r2SCAN": {"vacuum_step_hafnia_less_silica_eV": -0.91, "slab_gap_eV": 4.046, "highest_filled_state_shares": {"Si": 0.0, "O": 0.92, "Hf": 0.08, "Gd": 0.01, "Zr": 0.0}, "lowest_empty_state_shares": {"Si": 0.0, "O": 0.17, "Hf": 0.8, "Gd": 0.03, "Zr": 0.0}, "threshold_shift_V": -0.63, "largest_force_left_eV_per_angstrom": 0.234, "dopants": {"Gd": {"effective_coordination_number": 5.19, "oxygen_bond_angstrom": 2.287, "share_of_its_oxygens_on_Si": 0.43, "share_of_its_oxygens_on_Hf": 0.61}, "Zr": {"effective_coordination_number": 5.27, "oxygen_bond_angstrom": 2.066, "share_of_its_oxygens_on_Si": 0.4, "share_of_its_oxygens_on_Hf": 0.5}}, "Si_O_Si_bridges": 42, "oxygens_on_one_Si": 12, "O_O_bonds": 0}, "structure_from_the_learned_potentials": {"cell_angstrom": [10.5, 10.5, 30.0], "elements": "Si O Si O O O O Si Si Si O Si Si O O O O O Si O O O Si Si O O Si O O Si Si O Si O O O O O Si O O Si O O O O O Si Si O O O O Si Si O O O O O O Si Si O O O O Si O Si O O O Hf Hf O Hf Hf O Hf Hf O O O O O O O O O Hf Hf Hf O O O O O O O Hf Hf Hf Hf O O O O Hf O O O Hf O O Hf O O O O O Hf O O O O O Hf O O O O Hf O Hf Hf Hf Hf O O O O O Hf O Gd Gd O O O O Zr O O Gd O Gd O Zr Gd O O O Gd O", "tags": "111110010000110110011101010101100001001110000101001011000001110010111011222111211211211111222111121211121212111112122212112122121112111112111221111111111111111111111", "positions_angstrom": [[6.411, 6.827, 10.004], [2.316, 9.316, 12.285], [0.952, 3.792, 10.943], [3.998, 3.216, 13.999], [7.144, 0.35, 9.942], [4.228, 0.771, 6.301], [3.615, 0.023, 8.656], [0.101, 6.648, 10.391], [8.544, 1.323, 6.417], [1.654, 8.799, 6.921], [7.317, 7.693, 6.398], [6.32, 3.353, 6.453], [9.193, 7.55, 12.656], [7.723, 3.605, 9.816], [10.498, 6.438, 8.842], [6.777, 5.82, 11.2], [9.29, 7.348, 11.021], [3.289, 8.769, 6.752], [4.272, 9.977, 7.271], [6.607, 8.313, 10.712], [2.826, 1.073, 13.1], [8.825, 6.109, 13.305], [1.027, 1.058, 6.133], [6.216, 3.226, 9.461], [3.034, 5.487, 8.318], [5.778, 2.282, 10.816], [7.544, 6.204, 7.041], [1.438, 7.337, 10.919], [8.376, 9.32, 8.282], [6.737, 1.084, 11.298], [9.698, 1.286, 11.553], [3.107, 3.1, 7.427], [0.102, 6.146, 7.263], [7.594, 2.522, 5.869], [7.888, 10.376, 6.001], [0.327, 0.718, 12.562], [9.104, 5.886, 6.734], [1.35, 9.315, 8.463], [2.309, 0.262, 16.893], [9.679, 0.23, 10.319], [10.487, 5.144, 11.052], [2.081, 4.222, 7.963], [1.308, 1.248, 7.738], [0.946, 4.78, 6.955], [2.177, 1.953, 5.354], [1.815, 3.678, 12.276], [8.712, 1.345, 8.062], [6.54, 8.801, 12.247], [7.343, 9.203, 7.001], [6.665, 4.953, 6.461], [10.462, 2.245, 17.902], [1.139, 9.95, 5.874], [6.078, 10.437, 12.273], [4.026, 5.526, 9.634], [8.544, 0.18, 9.186], [5.803, 9.532, 7.393], [6.145, 2.661, 7.932], [0.892, 7.412, 6.613], [7.179, 6.339, 8.62], [10.161, 2.773, 11.115], [1.494, 3.703, 9.427], [1.877, 0.355, 12.043], [2.012, 0.276, 8.85], [4.918, 3.121, 5.616], [3.45, 5.316, 11.118], [10.025, 1.533, 5.772], [1.874, 0.707, 10.43], [1.684, 7.84, 12.462], [5.095, 4.349, 9.416], [3.613, 2.255, 6.127], [4.845, 6.918, 9.562], [8.045, 8.672, 12.9], [2.022, 9.608, 22.797], [9.028, 7.936, 23.927], [0.289, 5.5, 22.319], [0.262, 6.887, 16.143], [8.941, 2.634, 21.779], [0.109, 0.811, 19.372], [9.038, 4.51, 22.824], [9.021, 2.54, 16.436], [5.466, 7.71, 20.204], [7.279, 6.691, 24.055], [7.238, 6.327, 20.373], [7.272, 3.656, 21.286], [5.526, 1.544, 23.501], [7.644, 1.476, 17.614], [4.836, 3.622, 17.059], [5.304, 5.349, 14.175], [0.425, 8.704, 20.194], [0.918, 10.21, 17.609], [3.769, 0.209, 23.334], [7.27, 0.208, 23.346], [5.526, 7.945, 23.92], [3.808, 6.302, 20.437], [9.262, 4.564, 17.805], [5.663, 1.994, 19.71], [1.922, 4.664, 17.86], [3.781, 9.131, 24.637], [7.3, 6.459, 16.085], [9.029, 1.54, 23.517], [7.284, 10.47, 16.268], [4.466, 8.959, 17.562], [7.206, 0.63, 19.464], [3.789, 5.503, 22.317], [1.769, 2.348, 19.629], [2.028, 1.544, 23.499], [9.033, 7.274, 18.602], [2.017, 7.037, 22.12], [2.162, 6.122, 16.512], [3.788, 3.66, 21.089], [3.729, 1.229, 21.578], [2.187, 1.654, 16.147], [2.092, 2.584, 21.715], [5.539, 4.517, 22.814], [2.264, 4.942, 14.878], [0.268, 0.206, 23.344], [5.519, 7.036, 22.115], [3.778, 6.689, 24.058], [5.724, 7.319, 18.274], [0.274, 9.126, 24.646], [0.673, 5.845, 20.219], [0.41, 4.048, 18.958], [7.268, 9.129, 24.646], [5.693, 9.11, 15.741], [2.038, 4.514, 22.816], [0.279, 6.685, 24.064], [0.188, 3.609, 21.175], [7.294, 5.501, 22.317], [8.962, 1.89, 19.892], [7.242, 1.103, 21.556], [7.042, 9.096, 20.42], [5.528, 9.609, 22.785], [2.054, 7.469, 20.012], [10.235, 3.556, 15.116], [5.548, 3.293, 15.32], [10.244, 8.423, 17.444], [5.492, 2.597, 21.705], [2.025, 7.94, 23.926], [9.075, 9.964, 19.101], [3.048, 9.638, 15.945], [0.377, 1.007, 21.463], [9.032, 7.033, 22.119], [9.022, 9.604, 22.8], [8.888, 8.214, 20.338], [6.094, 10.056, 18.061], [8.299, 4.472, 11.621], [9.206, 5.472, 15.387], [5.472, 8.225, 13.307], [3.991, 7.063, 16.283], [7.528, 3.772, 15.623], [5.756, 1.245, 15.196], [3.512, 5.035, 13.133], [1.83, 7.562, 18.017], [2.684, 6.945, 13.291], [7.396, 5.787, 18.221], [8.744, 9.076, 16.418], [1.732, 2.798, 14.421], [8.146, 1.604, 12.038], [5.68, 7.075, 15.159], [3.833, 2.53, 18.649], [8.669, 1.032, 15.287], [0.183, 7.997, 13.131], [3.824, 8.71, 19.563], [4.403, 10.345, 14.22], [3.473, 0.39, 18.036]]}, "structure_after_r2SCAN": {"cell_angstrom": [10.5, 10.5, 30.0], "elements": "Si O Si O O O O Si Si Si O Si Si O O O O O Si O O O Si Si O O Si O O Si Si O Si O O O O O Si O O Si O O O O O Si Si O O O O Si Si O O O O O O Si Si O O O O Si O Si O O O Hf Hf O Hf Hf O Hf Hf O O O O O O O O O Hf Hf Hf O O O O O O O Hf Hf Hf Hf O O O O Hf O O O Hf O O Hf O O O O O Hf O O O O O Hf O O O O Hf O Hf Hf Hf Hf O O O O O Hf O Gd Gd O O O O Zr O O Gd O Gd O Zr Gd O O O Gd O", "tags": "111110010000110110011101010101100001001110000101001011000001110010111011222111211211211111222111121211121212111112122212112122121112111112111221111111111111111111111", "positions_angstrom": [[6.402, 6.85, 9.972], [2.276, 9.39, 12.241], [0.835, 3.827, 10.884], [3.77, 3.292, 13.99], [7.119, 0.406, 9.883], [4.228, 0.771, 6.301], [3.615, 0.023, 8.656], [0.041, 6.682, 10.384], [8.544, 1.323, 6.417], [1.654, 8.799, 6.921], [7.317, 7.693, 6.398], [6.32, 3.353, 6.453], [9.145, 7.688, 12.572], [7.701, 3.658, 9.834], [10.498, 6.438, 8.842], [6.736, 5.865, 11.193], [9.27, 7.496, 10.942], [3.289, 8.769, 6.752], [4.272, 9.977, 7.271], [6.627, 8.36, 10.594], [2.756, 1.176, 13.012], [8.753, 6.25, 13.188], [1.027, 1.058, 6.133], [6.206, 3.272, 9.447], [3.034, 5.487, 8.318], [5.73, 2.328, 10.784], [7.544, 6.204, 7.041], [1.39, 7.346, 10.921], [8.376, 9.32, 8.282], [6.682, 1.116, 11.237], [9.623, 1.314, 11.556], [3.107, 3.1, 7.427], [0.102, 6.146, 7.263], [7.594, 2.522, 5.869], [7.888, 10.376, 6.001], [0.273, 0.782, 12.565], [9.104, 5.886, 6.734], [1.35, 9.315, 8.463], [2.178, 0.318, 16.775], [9.637, 0.217, 10.354], [10.369, 5.176, 11.032], [2.081, 4.222, 7.963], [1.308, 1.248, 7.738], [0.946, 4.78, 6.955], [2.177, 1.953, 5.354], [1.729, 3.711, 12.19], [8.712, 1.345, 8.062], [6.492, 8.843, 12.121], [7.343, 9.203, 7.001], [6.665, 4.953, 6.461], [10.222, 2.284, 17.568], [1.139, 9.95, 5.874], [5.99, 10.458, 12.161], [4.019, 5.565, 9.613], [8.544, 0.18, 9.186], [5.803, 9.532, 7.393], [6.145, 2.661, 7.932], [0.892, 7.412, 6.613], [7.179, 6.339, 8.62], [10.076, 2.782, 11.066], [1.426, 3.722, 9.392], [1.804, 0.421, 11.997], [2.012, 0.276, 8.85], [4.918, 3.121, 5.616], [3.384, 5.367, 11.06], [10.025, 1.533, 5.772], [1.822, 0.754, 10.395], [1.627, 7.917, 12.435], [5.087, 4.39, 9.391], [3.613, 2.255, 6.127], [4.836, 6.955, 9.534], [7.985, 8.804, 12.805], [1.769, 9.582, 22.475], [8.775, 7.911, 23.605], [0.036, 5.474, 21.997], [0.122, 6.98, 15.984], [8.683, 2.629, 21.482], [-0.164, 0.903, 19.058], [8.785, 4.485, 22.502], [8.778, 2.547, 16.117], [5.259, 7.724, 19.936], [7.026, 6.666, 23.733], [6.987, 6.329, 20.09], [7.013, 3.645, 20.987], [5.273, 1.519, 23.179], [7.463, 1.479, 17.33], [4.883, 3.777, 16.945], [5.167, 5.333, 13.984], [0.155, 8.575, 19.752], [0.748, 10.282, 17.411], [3.516, 0.184, 23.012], [7.017, 0.183, 23.024], [5.273, 7.92, 23.598], [3.571, 6.255, 20.121], [9.045, 4.574, 17.513], [5.427, 1.98, 19.429], [1.707, 4.704, 17.596], [3.528, 9.106, 24.315], [7.111, 6.443, 15.857], [8.776, 1.515, 23.195], [7.143, 10.439, 16.034], [4.287, 8.975, 17.339], [6.984, 0.651, 19.18], [3.536, 5.478, 21.995], [1.484, 2.38, 19.337], [1.775, 1.519, 23.177], [8.741, 7.267, 18.307], [1.764, 7.012, 21.798], [1.988, 6.2, 16.291], [3.533, 3.631, 20.781], [3.469, 1.219, 21.28], [2.184, 1.815, 16.208], [1.836, 2.571, 21.419], [5.286, 4.492, 22.492], [1.963, 4.991, 14.707], [0.015, 0.181, 23.022], [5.266, 7.011, 21.793], [3.525, 6.664, 23.736], [5.495, 7.353, 18.005], [0.021, 9.101, 24.324], [0.471, 5.805, 19.913], [0.188, 4.072, 18.672], [7.015, 9.104, 24.324], [5.547, 9.109, 15.53], [1.785, 4.489, 22.494], [0.026, 6.66, 23.742], [-0.066, 3.6, 20.895], [7.041, 5.476, 21.995], [8.704, 1.972, 19.578], [7.014, 1.098, 21.257], [6.792, 9.096, 20.139], [5.275, 9.584, 22.463], [1.874, 7.45, 19.734], [9.995, 3.548, 14.804], [5.399, 3.327, 15.152], [10.092, 8.449, 17.342], [5.239, 2.576, 21.401], [1.772, 7.914, 23.604], [8.85, 9.995, 18.899], [2.869, 9.736, 15.751], [0.116, 0.994, 21.15], [8.778, 7.008, 21.797], [8.769, 9.578, 22.478], [8.606, 8.184, 20.033], [5.918, 10.066, 17.804], [8.183, 4.448, 11.752], [9.106, 5.545, 15.265], [5.399, 8.204, 13.102], [3.799, 7.114, 16.041], [7.362, 3.786, 15.235], [5.569, 1.288, 15.012], [3.318, 5.068, 13.056], [1.718, 7.638, 17.761], [2.63, 7.041, 13.286], [7.046, 5.659, 17.948], [8.642, 9.135, 16.249], [1.551, 2.791, 14.348], [8.07, 1.623, 12.016], [5.508, 7.075, 14.944], [3.582, 2.601, 18.354], [8.451, 1.023, 14.991], [0.126, 8.138, 13.079], [3.618, 8.702, 19.358], [4.275, 10.322, 14.018], [3.33, 0.344, 17.925]]}, "run_times": ["melt and quench of 2 cells with the learned potential PET-MAD, 64 runs (165 atoms): 2,067 to 12,737 s each on 4 vCPUs (AMD EPYC, Intel Xeon).", "r²SCAN relaxation in VASP, 128 runs (165 atoms): 1,001 to 4,158 s each on 16 vCPUs (AMD EPYC, Intel Xeon).", "HSE06 single point in VASP, 4 runs (165 atoms): 1,374 to 1,859 s each on 16 vCPUs (AMD EPYC, Intel Xeon)."]}